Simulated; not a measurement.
{"title": "Cl* + H* → HCl(g), at neighbouring atoms of two dimers in one row (Ge–Cl and Si–H) on otherwise H-covered Ge(001)-2×1", "sort": "recombinative desorption", "process": "epitaxy on Ge from the vapour, or its doping, pretreatment or contamination", "equation": "Cl* + H* → HCl(g)", "surface": "H-covered Ge(001)-2×1: rows of dimers, eight to a cell. Each dangling bond bears H, except at the reacting site. The site is neighbouring atoms of two dimers in one row (Ge and Si), of which the first bears Cl and the second H. In the equation, * marks a group on the surface.", "series": [{"series": "recombinative desorption, as the site's atoms change (reaction: Cl* + H* → HCl(g); crystal: Ge; face: (001)-2×1; cover of the other sites: H; site: neighbouring atoms of two dimers in one row)", "what_changes": "the site's atoms", "here": "at neighbouring atoms of two dimers in one row (Ge–Cl and Si–H)"}, {"series": "recombinative desorption, as the reaction changes (crystal: Ge; face: (001)-2×1; cover of the other sites: H; site: neighbouring atoms of two dimers in one row; site's atoms: Ge and Si)", "what_changes": "the reaction", "here": "Cl* + H* → HCl(g), at neighbouring atoms of two dimers in one row (Ge–Cl and Si–H)"}, {"series": "recombinative desorption, as the site changes (reaction: Cl* + H* → HCl(g); crystal: Ge; face: (001)-2×1; cover of the other sites: H; site's atoms: Ge and Si)", "what_changes": "the site", "here": "at neighbouring atoms of two dimers in one row (Ge–Cl and Si–H)"}, {"series": "recombinative desorption, as the cover of the other sites changes (reaction: Cl* + H* → HCl(g); crystal: Ge; face: (001)-2×1; at neighbouring atoms of two dimers in one row (Ge–Cl and Si–H))", "what_changes": "the cover of the other sites", "here": "H"}], "method": {"slab": "The slab has 7 atomic layers, and was built at the bulk's r²SCAN+rVV10 lattice constants. Its lowest two layers are held, as is the underside's ending of H. The top's reconstruction and cover were chosen, and weren't tested against others. For this record DFT relaxed all but the 64 held atoms of the slab's 160 (Ge₁₁₁SiH₄₇Cl), in a periodic cell of 16.00 by 16.00 Å at 90° (2.56 nm²) that is 25 Å high.", "dft": "Plane-wave PAW DFT in our DFT code, with a cutoff of 510 eV (around which the plane waves fade out), the single k-point (0.25, 0.25), Gaussian smearing of 0.02 eV and a dipole correction. Each gas is one molecule in a box, at the same cutoff. Structures were converged on r²SCAN+rVV10's own forces, to 0.03 eV/Å unless a doubt says otherwise, by our optimiser, in which a learned potential only chooses the next point. Each energy is then a single point with a search for lower electronic states, magnetic ones included. The values in HSE06-D3(BJ), rev-vdW-DF2 and RPBE are such single points on r²SCAN+rVV10's structures, and not those methods' own minima or saddles. RPBE has no dispersion term, so can put a state that dispersion binds, as it does a large adsorbed molecule, far too high.", "search": "Paths were searched with the potential PET-MAD (PET-MAD-S 1.6, learned from r²SCAN without spin), with D3(BJ) added. From 1 choice of reacting atoms it relaxed 95 poses with the bonds half made, tried to climb from 1 of them to saddles, and drove the bonds from 10 other starts, and found 11 paths, repeats included. One of the lowest paths was then tried in DFT. A lower path, or another reaction altogether, may exist.", "clusters": "A value “on a cluster” is the slab's in HSE06-D3(BJ), plus the named method's less HSE06-D3(BJ)'s on H15ClGe8Si, which is cut from each structure around the reacting atoms, with H on its 12 cut bonds. A gas is its own cluster. Those runs are our DFT code's, all-electron and scalar-relativistic, with the functionals in x2c-TZVPPall with added diffuse functions, and with no counterpoise correction. Whatever the cluster leaves out, such as most of a molecule's binding by dispersion, stays the hybrid's. As a test of the cut, the change from r²SCAN+rVV10 to HSE06-D3(BJ) in the reaction energy differs by 0.03 eV between cluster and slab, or 1% of that value.", "zero_point_terms": "They are harmonic, from the vibrations of 11 atoms at and around the reacting bonds, with all the others held. Each is for r²SCAN+rVV10's own states, and needn't suit a method whose value is between others."}, "known_errors": ["This sort of step missed our check against measurements. Against 6 measured barriers to the desorption of H₂ from Si, Ge and diamond, and of HCl and HBr from Ge, with zero-point terms added and the lowest of our mechanisms for each, r²SCAN+rVV10 was off by 0.33 eV on average (15% of their mean size), and too high in 4. On the same structures the error was 0.34 eV (15%) in HSE06-D3(BJ), 0.43 eV (19%) in rev-vdW-DF2, 0.49 eV (21%) in RPBE. Of 8 differences over 0.3 eV between those cases, r²SCAN+rVV10 had the right sign in 8, and was off by 0.63 eV (39%) on average. Most of the references rest on desorption peaks with an assumed prefactor, and are uncertain by about 15%. The largest misses, on diamond, are each for one mechanism. ", "In 94 random steps of this kind, a second search with two to four times the tries found a path more than 0.1 eV lower, or one with no barrier, in 6, where barriers averaged 1.0 eV. Six slower ones hadn't ended, and neither search can find a mechanism that wasn't among its routes.", "On our structures, mostly of non-metals, VASP's single points repeated 133 of r²SCAN+rVV10's barriers to 0.008 eV on average (1% of their mean size), and 159 reaction energies to 0.012 eV (1%). A finer k-mesh moved such values by under 0.01 eV on average (under 1%), and by 0.17 eV at most.", "Energies are electronic ones, extrapolated to no smearing, with no zero-point, thermal or entropy terms and no spin–orbit coupling. They hold for this slab and coverage, and the slab's size wasn't varied for this case."], "reacting_bonds": {"site_and_mechanism": "the two groups join and leave", "bonds_to_form": ["Cl160–H159"], "bonds_to_break": ["Si15–H159"], "bonds_free_to_break_or_stay": ["Ge11–Cl160"]}, "outcome": "No saddle was found. The atoms were dragged into the product's bonding, and fell out of it when they were let go. So as far as it was followed, the step needs only the rise to the products apart. The rest of the way to the gas wasn't calculated.", "values": [{"quantity": "rise with no saddle", "definition": "The energy of the products apart less that of the surface before the step. r²SCAN+rVV10 found no saddle on the way. The other methods didn't test for one.", "eV": {"r²SCAN+rVV10": 2.7, "HSE06-D3(BJ)": 2.67, "rev-vdW-DF2": 2.29, "RPBE": 2.03, "ωB97M-V on a cluster": 2.79}, "agreement": "The slab's 3 methods with dispersion span 0.41 eV, or 15% of r²SCAN+rVV10's value.", "zero_point_term_to_add_eV": {"r²SCAN+rVV10": -0.07}}, {"quantity": "reaction energy", "definition": "The energy of the products apart less that of the surface before the step. It's negative where the step releases energy. The surface after is the lowest of 3 relaxed forms.", "eV": {"r²SCAN+rVV10": 2.7, "HSE06-D3(BJ)": 2.67, "rev-vdW-DF2": 2.29, "RPBE": 2.03, "ωB97M-V on a cluster": 2.79}, "agreement": "The slab's 3 methods with dispersion agree on the sign, and span 0.41 eV, or 15% of r²SCAN+rVV10's value. RPBE, without dispersion, has the same sign as r²SCAN+rVV10.", "zero_point_term_to_add_eV": {"r²SCAN+rVV10": -0.07}}], "states": {"about": "All of these are r²SCAN+rVV10's, unless a key names another method. An atom's number is its place in the cell, and a bonded neighbour is any atom within about 1.3 times the sum of the covalent radii, which at a saddle can be a mere contact. Energies count from the surface before the step, with any arriving gas far away. Stiff vibrations are the harmonic ones above 1300 cm⁻¹, of the atoms around the reacting bonds alone. Bader's charges are left out where their basins were doubtful, and on a slab with covalent bonds between like atoms, where their signs can mislead. Löwdin's are on another scale, and are too positive by the electrons that their orbitals miss, as their mean shows. A slab's gap and edges are those of the whole thin slab at its k-points, surface states and underside included, so they aren't the material's own. Those points omit Γ, so they can overstate even the slab's gap, and serve only to compare states. Where a molecule has no bound empty level, its LUMO is a state of its box. The dipole is the whole cell's, and is positive where its positive end is on top.", "in_order": [{"state": "the surface before the step", "is": "a minimum", "energy_eV": 0.0, "lengths_Å": {"Cl160–H159": 4.04, "Si15–H159": 1.49, "Ge11–Cl160": 2.19}, "stiff_vibrations_per_cm": [2057, 2063, 2169], "bonded_neighbours_Å": {"Ge11": "Cl160 2.19, Ge23 2.46, Ge27 2.46, Ge12 2.51", "Si15": "H159 1.49, Ge27 2.40, Ge31 2.40, Ge16 2.45", "H159": "Si15 1.49", "Cl160": "Ge11 2.19"}, "loewdin_charges_e": {"Ge11": 0.31, "Si15": 0.22, "H159": -0.04, "Cl160": -0.28, "mean of all atoms": 0.03}, "gap_eV": {"r²SCAN+rVV10": 1.77, "HSE06-D3(BJ)": 2.16}, "band_edges_from_the_vacuum_eV": {"r²SCAN+rVV10": {"highest_filled": -5.27, "lowest_empty": -3.5}, "HSE06-D3(BJ)": {"highest_filled": -5.45, "lowest_empty": -3.29}}, "dipole_e_Å": -0.03}, {"state": "the path's start", "is": "a minimum", "energy_eV": 0.0, "lengths_Å": {"Cl160–H159": 4.04, "Si15–H159": 1.49, "Ge11–Cl160": 2.19}}, {"state": "the path's end", "is": "no minimum, but the point to which the atoms were dragged", "energy_eV": 1.98, "lengths_Å": {"Cl160–H159": 1.68, "Si15–H159": 2.02, "Ge11–Cl160": 2.33}}, {"state": "the surface after the step", "is": "a minimum", "stiff_vibrations_per_cm": [2025, 2051], "bonded_neighbours_Å": {"Ge11": "Ge27 2.52, Ge23 2.52, Ge12 2.58", "Si15": "Ge27 2.35, Ge31 2.37, Ge16 2.44"}, "loewdin_charges_e": {"Ge11": -0.09, "Si15": 0.26, "mean of all atoms": 0.03}, "gap_eV": {"r²SCAN+rVV10": 0.88, "HSE06-D3(BJ)": 1.21}, "band_edges_from_the_vacuum_eV": {"r²SCAN+rVV10": {"highest_filled": -5.06, "lowest_empty": -4.18}, "HSE06-D3(BJ)": {"highest_filled": -5.2, "lowest_empty": -3.98}}, "dipole_e_Å": 0.11}, {"state": "the leaving gas", "is": "a molecule of HCl", "lengths_Å": {"Cl160–H159": 1.28}, "stiff_vibrations_per_cm": [2970], "bonded_neighbours_Å": {"H159": "Cl160 1.28", "Cl160": "H159 1.28"}, "loewdin_charges_e": {"H159": 0.28, "Cl160": -0.19, "mean of all atoms": 0.05}, "homo_lumo_gap_eV": {"r²SCAN+rVV10": 7.77, "HSE06-D3(BJ)": 8.29}}]}, "structures": {"about": "Positions in Å of the reacting groups and the atoms that hold them, with the vacuum along +z. The slab is periodic in its plane, so two bonded atoms may be printed a cell apart. The minima and saddles are r²SCAN+rVV10's.", "the path's start": "Ge11 8.77 8.02 15.26; Ge12 11.28 8.01 15.33; Si15 8.76 12.01 15.30; Ge16 11.21 12.00 15.33; Ge23 8.11 5.98 14.06; Ge27 8.11 10.05 14.06; Ge31 8.13 13.98 14.07; H159 8.23 12.00 16.69; Cl160 8.00 8.01 17.32", "the surface after the step": "Ge11 8.62 7.95 15.79; Ge12 11.16 7.97 15.40; Si15 8.87 11.90 14.82; Ge16 11.27 11.98 15.26; Ge23 8.14 6.10 14.14; Ge27 8.07 9.80 14.15; Ge31 8.10 14.00 14.02"}, "run_times": ["relaxations with the learned potential PET-MAD and D3(BJ) (160 atoms): 44 s on 8 vCPUs (AMD EPYC).", "search for the step's paths with the learned potential PET-MAD and D3(BJ) (160 atoms): 1,979 s on 16 vCPUs (AMD EPYC).", "r²SCAN+rVV10 relaxation in our DFT code, with the learned potential PET-MAD choosing the steps, 6 runs (158 to 160 atoms): 104 to 656 s each on 16 vCPUs (AMD EPYC, Intel Xeon).", "r²SCAN+rVV10 single point in our DFT code, with a search for lower electronic states, 8 runs (158 to 160 atoms): 335 to 724 s each on 16 vCPUs (AMD EPYC, AMD EPYC 9755, AMD EPYC 9R45, Intel Xeon).", "r²SCAN+rVV10 search for saddles and their ends in our DFT code, with the learned potential PET-MAD choosing the steps (160 atoms): 33,325 s on 16 vCPUs (Intel Xeon).", "r²SCAN+rVV10 relaxation of a molecule in our DFT code, with the learned potential PET-MAD choosing the steps (2 atoms): 17 s on 8 vCPUs (AMD EPYC).", "r²SCAN+rVV10 single point of a molecule in our DFT code, with a search for lower electronic states (2 atoms): 11 s on 8 vCPUs (AMD EPYC).", "rev-vdW-DF2 single point of a molecule in our DFT code, with a search for lower electronic states (2 atoms): 10 s on 8 vCPUs (AMD EPYC).", "RPBE single point of a molecule in our DFT code, with a search for lower electronic states (2 atoms): 6 s on 8 vCPUs (AMD EPYC).", "HSE06-D3(BJ) single point of a molecule in our DFT code, with a search for lower electronic states (2 atoms): 11 s on 8 vCPUs (AMD EPYC).", "rev-vdW-DF2 single point in our DFT code, with a search for lower electronic states, 2 runs (158 to 160 atoms): 145 to 425 s each on 16 vCPUs (AMD EPYC, Intel Xeon).", "RPBE single point in our DFT code, with a search for lower electronic states, 2 runs (158 to 160 atoms): 216 to 379 s each on 16 vCPUs (Intel Xeon).", "HSE06-D3(BJ) single point in our DFT code, with a search for lower electronic states, 2 runs (158 to 160 atoms): 39 to 41 s each on one H100.", "r²SCAN+rVV10 force constants by finite differences in our DFT code, 2 runs (158 to 160 atoms): 1,776 to 5,463 s each on 16 vCPUs (AMD EPYC, Intel Xeon).", "r²SCAN+rVV10 force constants by finite differences in our DFT code (2 atoms): 21 s on 8 vCPUs (AMD EPYC).", "single points of a molecule or a capped cluster in HSE06-D3(BJ), ωB97M-V, r²SCAN+rVV10, in a triple-zeta basis, in our DFT code, 3 runs (2 to 25 atoms): 4 to 54 s each on 8 vCPUs (Intel Xeon)."]}